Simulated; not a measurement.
{"formula": "Ag2Zn2Al", "space_group": "C2/c", "property": "relaxed structure and formation energy", "method": {"name": "r²SCAN", "program": "dft", "known_error": "On alloys and other crystals with few anions or none in our tests, it missed measured formation enthalpies by 0.05 eV per atom and volumes by 1.5% on average. Its competing phases and elements may have used one too. Put on one zero, their energies agreed within 0.13 meV per atom in nine of ten, but about one magnetic run in fifty ended in another state."}, "notes": ["A learned potential took the relaxation's first steps, and DFT finished it. No distortion of lower symmetry was looked for, except any that an order of spins or orbitals brings, so the crystal may be unstable against one.", "The hull is built from a list of measured and predicted phases of these elements, in the same method. Most of those were relaxed by a learned potential and then loosely by DFT, which in a few left the potential's cell as it was.", "In our tests the cohesive energies of 22 transition metals missed by 0.4 eV per atom on average, and a compound carries its elements' errors in proportion.", "The states at the Fermi level are averaged over about 0.1 eV.", "The formation energy is relative to fcc Ag, hcp Zn and fcc Al.", "Our list of phases has no other structure of this formula, so none was compared."], "values": {"formation_energy_eV_per_atom": -0.033, "energy_above_hull_meV_per_atom": 13, "cohesive_energy_eV_per_atom": 2.49, "band_gap_eV": 0.0, "states_at_fermi_level_per_eV_per_atom": 0.22, "unenhanced_sommerfeld_coefficient_mJ_per_K2_per_mol_of_atoms": 0.51, "density_g_per_cm3": 7.97, "volume_Å3_per_atom": 15.56, "magnetic_order": "none", "dimensions_of_bonding": 3, "is_polar": false, "nearest_neighbours_Å": {"Ag–Al": 2.73, "Ag–Zn": 2.74}, "neighbours": {"Ag": "3 Al (1 at 2.73 and 2 at 2.80 Å), 6 Zn at 2.74 to 2.85 Å and 3 Ag (1 at 2.84 and 2 at 2.88 Å) [anticuboctahedron]", "Zn": "6 Ag at 2.74 to 2.85 Å, 3 Zn (1 at 2.74, 1 at 2.76 and 1 at 2.84 Å) and 3 Al (1 at 2.76, 1 at 2.80 and 1 at 2.92 Å) [anticuboctahedron]", "Al": "6 Ag (2 at 2.73 and 4 at 2.80 Å) and 6 Zn (2 at 2.76, 2 at 2.80 and 2 at 2.92 Å) [anticuboctahedron]"}, "shortest_distances_of_other_pairs_Å": {"Al–Al": 3.99}, "lowest_mixture_of_other_formulas": [{"formula": "AgZn2", "space_group": "Fd-3m", "share_of_atoms": 0.6, "formation_energy_eV_per_atom": -0.048, "structure_is_by_analogy": true}, {"formula": "AgAl", "space_group": "Pmmn", "share_of_atoms": 0.4, "formation_energy_eV_per_atom": -0.043, "structure_is_from": "Alexandria"}], "energy_above_that_mixture_meV_per_atom": 13}, "structure": {"cell": {"a": 9.313, "b": 4.969, "c": 7.191, "beta": 110.77}, "sites": [["Ag", "8f", 0.1943, 0.1581, 0.1491], ["Zn", "8f", 0.1011, 0.3396, 0.4511], ["Al", "4e", 0, 0.8266, 0.25]], "relaxed_in": "r²SCAN", "before_relaxation": {"source": "a calculated one from the Alexandria database", "space_group": "C2/c", "cell": {"a": 9.477, "b": 4.941, "c": 7.353, "beta": 110.42}, "sites": [["Ag", "8f", 0.1929, 0.1586, 0.1471], ["Zn", "8f", 0.1026, 0.3382, 0.4517], ["Al", "4e", 0, 0.8248, 0.25]]}}, "notes_on_the_results": {"notes": ["The relaxed crystal is itself among the listed phases, one from Alexandria.", "No lower state came from starting with parallel spins."]}, "run_times": {"relaxation_and_ground_state": ["The learned potential PET-MAD, first guess at the structure, which DFT may not use (10 atoms): 17 s on 4 vCPUs (AMD EPYC).", "r²SCAN single point, 2 runs (10 atoms): 12 s (72 k-points, spin-polarised) and 15 s (240 k-points, light settings) on 4 vCPUs (AMD EPYC).", "r²SCAN single point, 3 runs (10 atoms): from 10 s (240 k-points, spin-polarised, light settings) to 12 s (576 k-points) on 16 vCPUs (AMD EPYC), summing to 33 s.", "r²SCAN relaxation, 2 runs (10 atoms): 12 s (240 k-points, 6 steps) and 24 s (576 k-points, 5 steps) on 16 vCPUs (AMD EPYC).", "r²SCAN single point with band energies (10 atoms, 320 k-points, bands at 424 k-points): 17 s on 16 vCPUs (AMD EPYC).", "Together these used 26 vCPU-minutes."]}}